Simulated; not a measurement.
{"formula": "Sb", "space_group": "Pm-3m", "property": "plasma frequency and Fermi velocity", "method": {"name": "r²SCAN+rVV10", "program": "The DFT code and BoltzTraP2 26.3.1", "known_error": "In our tests on 28 metals, its plasma frequencies missed the measured ones by 13% in the median and were mostly too high, most of all in the magnets Fe and FeSn, at 1.7 and 2.6 times the measured."}, "notes": ["BoltzTraP2 interpolated the bands from 240 irreducible k-points. The sums over the Fermi surface are at 300 K, without spin–orbit coupling. The plasma frequency is Drude's, unscreened. All electrons are taken to have one mean free path λ, which isn't calculated. Correlations that make electrons heavier are left out.", "The remaining notes are on the crystal's structure and ground state.", "A measured crystal that otherwise matches it is reported with a distortion to a lower symmetry, which the calculated one lacks.", "A real form can lie above another if it is made at high pressure or temperature. DFT can also misrank two forms, as r²SCAN puts rutile above anatase, and hcp Co above bcc."], "caution": "The crystal's structure or ground state is in some doubt; see the notes after the results.", "values": {"plasma_frequency_eV": 10.97, "rms_fermi_velocity_1e5_m_per_s": 16.9, "resistivity_times_mean_free_path_1e-16_ohm_m2": 7.08}, "structure": {"cell": {"a": 3.072}, "sites": [["Sb", "1a", 0, 0, 0]], "relaxed_in": "r²SCAN+rVV10", "starting_structure": "a calculated one from the Materials Project"}, "ground_state": {"method": "r²SCAN+rVV10", "program": "dft", "energy_above_hull_meV_per_atom": 46, "magnetic_order": "none"}, "notes_on_the_results": {"notes": ["On their own k-mesh, these sums have 0.47 states per eV and atom at the Fermi level.", "The remaining notes are on the crystal's structure and ground state.", "The crystal's relaxation began in space group P2_1/m with 2 atoms in the primitive cell, and ended within 0.03 Å of the higher symmetry of space group Pm-3m.", "Another structure of this formula, a measured one (COD 9009655) in space group R-3m, whose strongest bonds, judged by their lengths, form layers, lies 45 meV per atom below the crystal."]}, "run_times": {"this_property": ["r²SCAN+rVV10 single point with band energies, 3 runs (1 atom, 1,458 k-points): from 4 s (bands at 110 k-points) to 6 s (bands at 320 k-points) on 4 vCPUs (AMD EPYC), summing to 15 s.", "BoltzTraP2, band interpolation and Boltzmann transport, 2 runs (1 atom, 3 bands): 7 s (110 irreducible k-points) and 7 s (240 irreducible k-points) on 4 vCPUs (AMD EPYC).", "Together these used 1.9 vCPU-minutes."]}}